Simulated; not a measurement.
{"formula": "RbLuNiO3", "space_group": "Cmcm", "property": "effective masses", "method": {"name": "r²SCAN+U without spin–orbit coupling or phonons, as the bare bands' conductivity masses, averaged over each edge's carriers at 300 K", "program": "The DFT code and BoltzTraP2 26.3.1"}, "notes": ["A carrier's mass is the harmonic mean over directions.", "The distance to the next band is the least at one k-point, among the states within 0.1 eV of the edge.", "The masses are averaged over magnetic domains.", "r²SCAN puts lutetium's filled 4f level too high, so it may form the valence top here or mix into it, where a real crystal's doesn't.", "The moments are held in their order, which a real crystal may have lost at 300 K. Another order, even of nearly the same energy, can halve or double a heavy mass.", "These masses can depend strongly on the U, and with the same U two codes differed by a quarter in one of our tests. Real carriers in such a crystal may hop as small polarons, which are left out.", "The remaining notes are on the crystal's structure and ground state.", "In our tests on oxides of divalent Mn or Ni, the gap in r²SCAN with a U was mostly too narrow, by up to 1.8 eV.", "r²SCAN+U can choose the wrong magnetic order, or give one to a crystal that really has none."], "caution": "Some of these results are doubtful; see the notes after them.", "structure": {"cell": {"a": 3.415, "b": 12.912, "c": 8.944}, "sites": [["Rb", "4c", 0, 0.2883, 0.25], ["Lu", "4a", 0, 0, 0], ["Ni", "4c", 0, 0.564, 0.25], ["O", "4c", 0, 0.9771, 0.25], ["O", "8f", 0, 0.393, 0.5453]], "relaxed_in": "r²SCAN+U (U = 2.4 eV on Ni)", "starting_structure": "a calculated one from the Open Quantum Materials Database"}, "values": {"electron_mass_mₑ": 7.0, "electron_masses_by_direction_mₑ": {"along a": 3.2, "along b": 13, "along c": 21}, "electron_density_of_states_mass_mₑ": 7.5, "effective_density_of_conduction_states_at_300_K_per_cm3": 5.2e+20, "distance_to_the_next_conduction_band_of_its_spin_eV": 0.0, "hole_mass_mₑ": 3.1, "hole_masses_by_direction_mₑ": {"along c": 1.5, "along a": 6.8, "along b": 7.5}, "hole_density_of_states_mass_mₑ": 3.4, "effective_density_of_valence_states_at_300_K_per_cm3": 1.6e+20, "distance_to_the_next_valence_band_of_its_spin_eV": 0.13}, "ground_state": {"method": "r²SCAN+U", "program": "dft", "energy_above_hull_meV_per_atom": 134, "magnetic_order": "antiferromagnetic"}, "notes_on_the_results": {"notes": ["The magnetic cell is twice as large as the crystal's primitive cell. That folds the bands, so the next band can be the same one, brought from another wavevector."], "on_the_method": {"known_error": "We have no test on magnets or on bands as narrow as its electrons' and holes', whose masses depend strongly on the functional and the U, and whose real carriers often hop as small polarons."}}, "run_times": {"this_property": ["r²SCAN+U single point with band energies, 8 runs (24 atoms, 120 k-points, spin-polarised): from 57 s (bands at 160 k-points) to 4.3 min (bands at 176 k-points) on 16 vCPUs, summing to 15 min.", "BoltzTraP2, band interpolation and Boltzmann transport (24 atoms, 20 bands, 471 irreducible k-points): 10 s on 4 vCPUs (AMD EPYC).", "Together these used 3.9 vCPU-hours."]}}